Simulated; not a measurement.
{"formula": "Rb2Tb2ZrS6", "space_group": "C2/m", "property": "effective masses", "method": {"name": "r²SCAN+rVV10 without spin–orbit coupling or phonons, as the bare bands' conductivity masses, averaged over each edge's carriers at 300 K", "program": "Our DFT code and BoltzTraP2 26.3.1", "known_error": "We have no test with 4f electrons in the core, and in our tests against HSE06 with spin–orbit coupling, r²SCAN's mean masses were 8% off for the electrons of 12 semiconductors and 13% off for the holes of nine, which were mostly too light."}, "notes": ["A carrier's mass is the harmonic mean over directions.", "The distance to the next band is the least at one k-point, among the states within 0.1 eV of the edge.", "Real 4f levels, which are left out, can lie within the gap, and then take the place of a band edge.", "Coordinates of k are in the reciprocal axes of the conventional cell.", "The remaining notes are on the crystal's structure and ground state.", "Tb is calculated as trivalent, with its 4f electrons held in the core, so their moment and levels are left out. Its PAW file is pslibrary's, regenerated with an added f projector that was set by agreement with VASP.", "The gap in r²SCAN+rVV10 is usually too narrow, but the 4f levels that are left out, above all Pr's and Tb's, can really lie inside a wide gap, and make the real one narrower still."], "values": {"electron_mass_mₑ": 0.76, "electron_masses_by_direction_mₑ": {"along b": 0.46, "at 8° from the normal to the bc plane": 0.86, "at 8° from c": 1.7}, "electron_density_of_states_mass_mₑ": 1.1, "effective_density_of_conduction_states_at_300_K_per_cm3": 2.8e+19, "conduction_bottom_at": "zone-boundary point k = (0, 1, 0)", "distance_to_the_next_conduction_band_eV": 0.31, "hole_mass_mₑ": 0.85, "hole_masses_by_direction_mₑ": {"along b": 0.55, "along a": 0.6, "normal to the ab plane": 20}, "hole_density_of_states_mass_mₑ": 1.9, "effective_density_of_valence_states_at_300_K_per_cm3": 6.4e+19, "valence_top_at": "Γ", "distance_to_the_next_valence_band_eV": 0.0}, "structure": {"cell": {"a": 6.813, "b": 11.721, "c": 8.09, "beta": 106.73}, "sites": [["Rb", "4g", 0, 0.1705, 0], ["Tb", "4h", 0, 0.3336, 0.5], ["Zr", "2c", 0, 0, 0.5], ["S", "4i", 0.2506, 0, 0.3123], ["S", "8j", 0.2231, 0.1581, 0.6886]], "relaxed_in": "r²SCAN+rVV10", "starting_structure": "a calculated one from the Alexandria database"}, "ground_state": {"method": "r²SCAN+rVV10", "program": "our DFT code", "energy_above_hull_meV_per_atom": 0, "magnetic_order_without_4f_moments": "none"}, "run_times": {"this_property": ["Our DFT code, r²SCAN+rVV10 single point with band energies, 6 runs (11 atoms, 30 k-points): from 6 s (bands at 35 k-points) to 55 s (bands at 320 k-points) on 16 vCPUs (Intel Xeon), summing to 2.5 min.", "Our DFT code, r²SCAN+rVV10 single point with band energies (11 atoms, 30 k-points, bands at 1 k-point): 11 s on 4 vCPUs (Intel Xeon).", "BoltzTraP2, band interpolation and Boltzmann transport (11 atoms, 6 bands, 614 irreducible k-points): 28 s on 4 vCPUs (Intel Xeon).", "Together these used 42 vCPU-minutes."]}}